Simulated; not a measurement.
{"formula": "Mo2BC", "space_group": "Cmcm", "property": "relaxed structure and ground state", "method": {"name": "r²SCAN+rVV10", "program": "dft", "in_general": "The crystal is relaxed with density functional theory in a plane-wave PAW code, using r²SCAN+rVV10, with spin. That is r²SCAN, a meta-GGA functional, with the nonlocal rVV10 term for dispersion forces. DFT starts from a learned potential's guess (PET-MAD or PET-OMat) where that lies near the starting structure, and from the starting structure too where the guess goes far. A few collinear magnetic orders are tried wherever a moment survives, and the relaxation keeps the starting symmetry unless such an order lowers it. All this is at 0 K, for perfectly ordered crystals, without zero-point energy, spin–orbit coupling or a Hubbard U."}, "values": {"volume_Å3_per_atom": 10.28, "density_g_per_cm3": 8.67, "formation_energy_eV_per_atom": -0.299, "cohesive_energy_eV_per_atom": 6.8, "band_gap_eV": 0.0, "magnetic_order": "none"}, "structure": {"cell": {"a": 3.093, "b": 17.378, "c": 3.06}, "sites": [["Mo", "4c", 0, 0.0718, 0.25], ["Mo", "4c", 0, 0.3155, 0.25], ["B", "4c", 0, 0.4715, 0.25], ["C", "4c", 0, 0.1915, 0.25]], "relaxed_in": "r²SCAN+rVV10", "starting_structure": "a calculated one from the Materials Project", "before_relaxation": {"space_group": "Cmcm", "cell": {"a": 3.115, "b": 17.541, "c": 3.077}, "sites": [["Mo", "4c", 0, 0.0719, 0.25], ["Mo", "4c", 0, 0.3145, 0.25], ["B", "4c", 0, 0.4721, 0.25], ["C", "4c", 0, 0.1912, 0.25]]}}, "notes_on_the_results": {"notes": ["Relaxed Mo₂BC: space group Cmcm, 8 atoms in the primitive cell, 10.28 Å³ per atom, 8.67 g/cm³", "Neighbours: Mo1 has 1 C at 2.08 Å, 6 B (4 at 2.30 and 2 at 2.33 Å) and 10 Mo (6 at 2.93, 2 at 3.06 and 2 at 3.09 Å). Mo2 has 5 C (1 at 2.15 and 4 at 2.18 Å), 1 B at 2.71 Å and 12 Mo at 2.93 to 3.15 Å [MoC₅B octahedron, uneven bonds, angles 87 to 93°]. B has 2 B at 1.82 Å (114° apart) and 7 Mo (4 at 2.30, 2 at 2.33 and 1 at 2.71 Å). C has 6 Mo (1 at 2.08, 1 at 2.15 and 4 at 2.18 Å).", "Formation energy: −0.299 eV per atom, from bcc Mo (space group Im-3m), α-rhombohedral B (space group R-3m) and graphite (space group P6_3/mmc).", "Magnetism: no moments. No lower state came from starting with parallel or opposed spins.", "Band gap (r²SCAN+rVV10): none, so it is a metal. The density of states at the Fermi level, averaged over about 0.1 eV, is 0.36 per eV per atom."]}, "run_times": {"this_calculation": ["r²SCAN+rVV10 single point, 9 runs (8 atoms): from 5 s (384 k-points, light settings) to 23 s (384 k-points, spin-polarised, light settings) on 4 vCPUs (AMD EPYC), summing to 1.7 min.", "r²SCAN+rVV10 single point, 4 runs (16 atoms, spin-polarised, light settings): from 6 s (196 k-points) to 23 s (240 k-points) on 16 vCPUs, summing to 44 s.", "r²SCAN+rVV10 relaxation, 2 runs (8 atoms): 5 s (560 k-points, 6 steps) and 7 s (1,056 k-points, 4 steps) on 16 vCPUs.", "r²SCAN+rVV10 single point with band energies (8 atoms, 640 k-points, bands at 456 k-points): 5 s on 16 vCPUs (AMD EPYC).", "Together these used 23 vCPU-minutes."]}}